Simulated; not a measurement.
{"formula": "GdCu2ScO2Se2", "space_group": "P4mm", "property": "magnetocrystalline anisotropy and orbital moments", "method": {"name": "r²SCAN with spin–orbit coupling, in the projected form, by second variation, and then self-consistently", "program": "dft", "known_error": "On insulators of Gd and Eu in our tests, the results that passed our checks missed the measured anisotropy by up to 0.4 meV for each such atom. r²SCAN has no unique form for spins that can tilt. On 60 random magnets with small cells, in the DFT code but with older PAW data and coarser k-meshes, the spin–orbit part in its multicollinear form, which we trust less, differed from the projected form's by a median of 21%, and had the other sign for 6."}, "notes": ["In the calculated order, spins are opposed in all of the Gd–Gd pairs at 3.80 Å and in none at 5.37 Å. The real crystal's pattern can be another.", "A half-filled f shell has next to no orbital moment, so its own anisotropy is small. In our tests on gadolinium and on compounds of it and of europium, the results that passed our checks missed the measured anisotropy by up to 0.4 meV for each such atom in insulators, in r²SCAN, and by up to 1.8 in metals, in PBEsol.", "The anisotropy is for 0 K, and includes the dipolar energy. We haven't tested the orbital moments against measurements.", "The remaining notes are on the crystal's structure and ground state.", "The gap in r²SCAN is typically 20 to 30% too narrow, by our tests.", "r²SCAN can choose the wrong magnetic order, or give one to a crystal that really has none."], "caution": "Some of these results are doubtful; see the notes after them.", "values": {"anisotropy_constant_MJ_per_m3": 0.16, "anisotropy_energy_meV_per_magnetic_atom": 0.13, "easy_axis": "c", "direction_is_clear_of_the_known_error": false, "orbital_moments_μB": {"spins along c": {"Gd": 0.017}, "spins along a": {"Gd": 0.018}}}, "structure": {"cell": {"a": 3.797, "c": 8.742}, "sites": [["Gd", "1a", 0, 0, 0], ["Cu", "2c", 0.5, 0, 0.3726], ["Sc", "1b", 0.5, 0.5, 0.754], ["O", "2c", 0.5, 0, 0.8573], ["Se", "1a", 0, 0, 0.554], ["Se", "1b", 0.5, 0.5, 0.1822]], "relaxed_in": "r²SCAN", "starting_structure": "a calculated one from the Open Quantum Materials Database"}, "ground_state": {"method": "r²SCAN", "program": "dft", "energy_above_hull_meV_per_atom": 57, "magnetic_order": "antiferromagnetic"}, "notes_on_the_results": {"notes": ["Spin–orbit coupling is added to the collinear state by second variation, and then self-consistently. In r²SCAN the spin moments within atomic spheres are Gd ±6.84 μB. Without spin–orbit coupling, and on a rough k-mesh, the gap is about 1.3 eV. With the coupling, the narrowest in the self-consistent runs is 1.25 eV.", "The easy axis comes out as c. Spins at right angles to it, along a, cost 0.125 meV per magnetic atom more, so K = 0.159 MJ/m³, to within about 0.001 from the k-points and their smearing. K is less than semilocal functionals can miss by for half-filled f shells, so which direction is easier isn't settled.", "In meV per magnetic atom, the energy along a less that along c is made of +0.029 from spin–orbit coupling in second variation, +0.001 from making it self-consistent and +0.095 from the dipolar fields between the atoms (without a sample's shape). Half the change in each element's spin–orbit energy is Gd +0.006, Cu −0.001, Sc +0.001, O +0.003, Se +0.010. That splits what two elements cause together equally between them, and would add up to the first part if second order were exact. Here the shares add up to +0.018, which is far from it, so they are at best a rough guide to which element causes the anisotropy.", "Orbital moments are means over a site's atoms, projected on orthogonalised (Löwdin) atomic orbitals, in second variation, and positive where parallel to the atom's spin.", "The dipolar part is summed over the spin density of the run without spin–orbit coupling. It leaves out each atom's field on itself, taking an atom to be all the points that lie nearest to it.", "In its projected form, r²SCAN sees the spin density only along the direction that is being tested, so a tilt of the spins away from that direction has no exchange field.", "The finest k-mesh has 600 points, with a smearing of 0.05 eV. The directions are compared by their free energies at that smearing. The PAW data and the cutoff, of 594 eV, are the defaults of the DFT code."]}, "run_times": {"this_property": ["r²SCAN single point (16 atoms, 75 k-points, spin-polarised): 11 s on 16 vCPUs (Intel Xeon).", "NumPy and SciPy, dipolar sum over the spin density: 5 s on 16 vCPUs (Intel Xeon).", "r²SCAN single point with force-theorem magnetic anisotropy, continued from the converged state (16 atoms, 75 k-points, 600-point k-mesh for the non-self-consistent bands, spin-polarised): 83 s on 16 vCPUs (Intel Xeon).", "r²SCAN+SOC single point, 2 runs (16 atoms, 600 k-points, non-collinear): 2.5 to 4.6 min each on 16 vCPUs (Intel Xeon).", "Together these used 2.3 vCPU-hours."]}}